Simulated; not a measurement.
{"material": "amorphous SiO₂/largely crystalline HfO₂ with an oxide layer of 50% Dy and 50% Hg", "family": "dipole layers between amorphous silica and largely crystalline hafnia", "design": {"dopant": "Hg", "codopant": "Dy", "share": 50}, "added_cations_1e14_per_cm2": {"Dy": 3.63, "Hg": 3.63}, "method": "Learned potentials made this structure. NEP89 quenched the two films, and PET-MAD relaxed them, and then, with every mass set to 25 u, melted the middle of the stack at 5000 K, held it at 3200 K for 4.5 ps, cooled it to 1400 K in 9 ps and then to 100 K, and relaxed it. r²SCAN in our DFT code at 500 eV (PAW, Γ point, dipole correction) then relaxed it for up to 12 steps, towards 0.12 eV/Å. Atoms tagged 0 stayed where the potentials put them, and those tagged 2 moved as one body. The undoped stacks' and crystalline oxides' values were calculated beforehand in our DFT code, with the same PAW files. A threshold shift is the vacuum step of a blank, which is the same stack with a layer of HfO₂, less this stack's. The learned potential is poor for open 4f shells, so it melted Y in place of Dy, and only the DFT relaxation tells the two apart. There Dy is trivalent, with its 4f electrons held in the core, so their levels are left out of the gap.", "check_against_measurements": "This method missed its check: for six elements, differences between mean shifts were 0.32 V off, where 0.25 was allowed and predicting no change gives 0.44. That supports a large change's direction, and not its size. The other quantities are unchecked. Measured with Dy alone, in other stacks: about −0.25 V from a 1 nm cap, of which an unknown share reached the interface (Van Elshocht et al., Journal of Vacuum Science and Technology B 27, 209, 2009). No measured shift was compared for Hg.", "limits": "There is no silicon channel, gate metal or fixed charge, and the layer was put at the interface by hand. The potentials have no explicit long-range electrostatics. PET-MAD's energies favour large dipoles more than r²SCAN's do, so it probably exaggerates differences between layers. The slab's free faces can set its gap. The melt's height is fixed by an assumed volume for each oxide, which the added thickness mostly repeats.", "note": "This is one small glass. Its step scatters from glass to glass by 0.6 to 1.2 V, depending on the layer, so only the mean of many is a prediction. A state's shares are as our DFT code divides it among the atoms, and another division would give other shares.", "caution": "Some of these results are doubtful; see the notes after them.", "zero_of_the_shifts": "The blank only adds HfO₂ to HfO₂, which should shift nothing, yet its vacuum step lies 0.26 ± 0.05 V from that of the stack with no layer, for an unknown cause. So the zero of these shifts is unsure by about that much, and those from the blank were mostly more negative than the measured ones.", "r2SCAN": {"vacuum_step_hafnia_less_silica_eV": -0.784, "slab_gap_eV": 2.689, "highest_filled_state_shares": {"O": 0.9, "Si": 0.01, "Hf": 0.0, "Hg": 0.08, "Dy": 0.01}, "lowest_empty_state_shares": {"O": 0.51, "Si": 0.03, "Hf": 0.03, "Hg": 0.4, "Dy": 0.03}, "threshold_shift_V": -0.511, "largest_force_left_eV_per_angstrom": 0.283, "dopants": {"Dy": {"effective_coordination_number": 4.85, "oxygen_bond_angstrom": 2.228, "share_of_its_oxygens_on_Si": 0.63, "share_of_its_oxygens_on_Hf": 0.37}, "Hg": {"effective_coordination_number": 2.7, "oxygen_bond_angstrom": 2.115, "share_of_its_oxygens_on_Si": 0.5, "share_of_its_oxygens_on_Hf": 0.33}}, "Si_O_Si_bridges": 41, "oxygens_on_one_Si": 14, "O_O_bonds": 0}, "structure_from_the_learned_potentials": {"cell_angstrom": [10.5, 10.5, 29.0], "elements": "O O Si O O O O Si O O O Si O O O Si O Si Si O O O O O O O Si O Si Si O O O Si O O Si O Si O Si O O O O Si O O Si O Si O O O O Si O O Si O O Si Si O O Si Si O Si Si O O O O Hf O O O O O O O O O Hf Hf O Hf Hf O O Hf O Hf O O O Hf O Hf Hf O O O O O O Hf Hf O O O Hf Hf O O Hf O Hf O O Hf O O O Hf O O O O Hf Hf O Hf O O O Hf O O O O Hf Hf O O Hg O Dy Hg Hg Hg Dy O O O O Dy O O Dy O", "tags": "100010011000011001001011001001101010111110011001111100111000010011110011221211122212221211122112112121212221221112121211222212211112221121112121111111111111111111", "positions_angstrom": [[6.304, 9.068, 9.82], [10.329, 9.98, 5.4], [3.38, 1.358, 6.103], [6.757, 5.049, 8.297], [1.16, 9.673, 9.64], [6.169, 8.656, 5.599], [4.841, 9.188, 7.782], [2.321, 0.088, 10.38], [4.828, 4.681, 12.457], [3.032, 5.545, 5.174], [8.821, 7.913, 5.476], [7.364, 7.682, 6.143], [7.902, 3.769, 6.328], [7.63, 9.668, 12.232], [5.399, 0.983, 9.293], [0.332, 0.782, 6.218], [10.494, 8.426, 7.508], [4.174, 2.068, 9.08], [10.331, 9.633, 8.597], [9.469, 2.91, 8.324], [9.441, 4.423, 10.825], [4.723, 3.605, 8.924], [4.969, 5.936, 10.134], [8.861, 9.572, 9.225], [10.488, 4.592, 6.62], [1.016, 7.548, 5.209], [10.173, 3.502, 9.729], [3.54, 8.05, 5.837], [9.413, 3.357, 6.763], [4.981, 6.146, 11.764], [0.103, 6.675, 12.265], [0.295, 0.471, 7.822], [0.18, 2.18, 10.628], [10.304, 8.426, 5.878], [3.923, 7.342, 12.098], [1.853, 0.997, 5.782], [8.363, 10.471, 13.395], [8.566, 6.761, 14.381], [5.737, 1.25, 13.659], [4.962, 10.4, 13.381], [0.446, 1.443, 12.082], [9.912, 2.078, 5.896], [6.963, 6.157, 5.839], [6.658, 4.064, 10.716], [0.9, 4.457, 9.093], [3.625, 4.202, 5.941], [1.872, 6.428, 7.34], [3.759, 9.68, 10.245], [7.75, 8.349, 9.259], [2.944, 1.602, 10.066], [5.788, 4.676, 9.504], [1.632, 0.316, 11.837], [3.558, 1.579, 7.71], [3.666, 2.724, 5.251], [4.859, 2.151, 14.661], [5.044, 9.899, 9.194], [5.792, 2.189, 12.302], [4.324, 0.111, 5.636], [2.386, 6.914, 5.856], [5.187, 4.408, 6.308], [7.48, 7.823, 7.742], [8.475, 8.066, 15.366], [4.714, 9.126, 6.18], [2.556, 3.998, 7.164], [7.315, 1.07, 14.078], [6.182, 3.735, 12.249], [4.828, 3.086, 15.961], [1.015, 2.494, 13.202], [6.7, 4.818, 6.685], [1.29, 4.928, 7.576], [7.42, 4.285, 13.127], [8.164, 7.214, 10.241], [6.446, 5.675, 23.761], [1.196, 8.429, 22.0], [2.819, 3.476, 18.42], [1.188, 5.701, 21.809], [9.82, 7.989, 16.357], [9.788, 3.53, 16.251], [8.207, 2.147, 18.194], [4.7, 8.43, 21.989], [4.699, 0.455, 21.804], [6.447, 0.424, 23.756], [6.448, 7.105, 19.881], [2.944, 5.676, 23.755], [9.949, 9.548, 22.298], [8.195, 1.712, 23.394], [2.778, 4.543, 20.157], [8.195, 6.96, 23.391], [1.246, 0.681, 19.554], [6.312, 6.862, 12.295], [3.132, 1.789, 19.459], [4.696, 1.713, 23.387], [4.695, 3.179, 21.998], [4.739, 0.464, 19.689], [6.469, 4.585, 20.205], [9.946, 8.113, 23.826], [8.263, 7.361, 18.277], [8.216, 0.69, 19.652], [6.444, 8.116, 23.813], [4.768, 6.0, 19.697], [4.696, 6.965, 23.382], [8.144, 4.647, 18.204], [6.444, 2.866, 23.822], [4.81, 7.281, 18.041], [1.192, 3.176, 21.998], [9.943, 5.671, 23.761], [8.202, 8.425, 22.0], [9.912, 8.562, 18.468], [9.942, 4.295, 22.291], [9.943, 2.864, 23.818], [6.466, 9.779, 20.087], [9.996, 4.553, 20.081], [8.201, 5.997, 19.73], [2.943, 4.297, 22.291], [9.991, 9.84, 20.122], [2.95, 8.115, 23.812], [3.008, 8.459, 18.263], [9.95, 0.423, 23.77], [9.86, 3.314, 18.388], [9.968, 7.12, 20.02], [2.944, 2.865, 23.818], [2.949, 9.548, 22.287], [8.202, 0.45, 21.813], [4.697, 5.7, 21.805], [8.246, 9.872, 18.171], [1.194, 1.712, 23.39], [2.951, 0.424, 23.755], [4.678, 9.794, 18.071], [1.125, 7.382, 18.187], [6.308, 1.808, 19.815], [6.558, 3.343, 18.542], [6.446, 4.297, 22.292], [8.193, 3.172, 21.998], [1.193, 6.962, 23.39], [10.034, 1.811, 19.816], [3.238, 3.278, 16.351], [8.194, 5.7, 21.809], [1.168, 6.004, 19.731], [2.991, 7.083, 19.798], [2.964, 9.794, 20.118], [1.192, 0.454, 21.809], [1.268, 9.855, 18.094], [6.453, 9.548, 22.287], [6.556, 8.486, 18.185], [2.849, 7.528, 16.267], [8.834, 9.451, 14.541], [1.963, 7.158, 12.051], [5.537, 2.297, 17.161], [1.226, 2.935, 15.438], [4.359, 6.167, 15.88], [8.26, 4.137, 15.034], [0.613, 4.555, 12.597], [8.452, 6.18, 12.086], [1.208, 4.813, 17.984], [7.055, 8.24, 16.176], [1.139, 2.248, 17.874], [5.57, 4.518, 15.637], [0.905, 6.466, 16.18], [4.667, 4.456, 18.368], [9.646, 0.784, 12.77], [5.681, 8.978, 12.068], [1.379, 4.915, 14.766]]}, "structure_after_r2SCAN": {"cell_angstrom": [10.5, 10.5, 29.0], "elements": "O O Si O O O O Si O O O Si O O O Si O Si Si O O O O O O O Si O Si Si O O O Si O O Si O Si O Si O O O O Si O O Si O Si O O O O Si O O Si O O Si Si O O Si Si O Si Si O O O O Hf O O O O O O O O O Hf Hf O Hf Hf O O Hf O Hf O O O Hf O Hf Hf O O O O O O Hf Hf O O O Hf Hf O O Hf O Hf O O Hf O O O Hf O O O O Hf Hf O Hf O O O Hf O O O O Hf Hf O O Hg O Dy Hg Hg Hg Dy O O O O Dy O O Dy O", "tags": "100010011000011001001011001001101010111110011001111100111000010011110011221211122212221211122112112121212221221112121211222212211112221121112121111111111111111111", "positions_angstrom": [[6.329, 9.094, 9.823], [10.329, 9.98, 5.4], [3.38, 1.358, 6.103], [6.757, 5.049, 8.297], [1.196, 9.653, 9.583], [6.169, 8.656, 5.599], [4.841, 9.188, 7.782], [2.356, 0.039, 10.354], [4.978, 4.332, 12.438], [3.032, 5.545, 5.174], [8.821, 7.913, 5.476], [7.364, 7.682, 6.143], [7.902, 3.769, 6.328], [7.657, 8.934, 12.369], [5.414, 0.984, 9.265], [0.332, 0.782, 6.218], [10.494, 8.426, 7.508], [4.186, 2.066, 9.078], [10.331, 9.633, 8.597], [9.469, 2.91, 8.324], [9.639, 4.404, 10.9], [4.723, 3.605, 8.924], [5.013, 5.833, 10.256], [8.889, 9.484, 9.278], [10.488, 4.592, 6.62], [1.016, 7.548, 5.209], [10.253, 3.426, 9.729], [3.54, 8.05, 5.837], [9.413, 3.357, 6.763], [4.945, 5.863, 11.912], [-0.081, 7.168, 12.1], [0.295, 0.471, 7.822], [0.196, 2.079, 10.597], [10.304, 8.426, 5.878], [3.81, 6.981, 12.249], [1.853, 0.997, 5.782], [8.464, 10.021, 13.244], [8.712, 6.557, 14.432], [5.943, 1.047, 13.454], [5.032, 10.296, 13.12], [0.369, 1.209, 12.026], [9.912, 2.078, 5.896], [6.963, 6.157, 5.839], [6.807, 3.972, 10.623], [0.935, 4.408, 9.079], [3.625, 4.202, 5.941], [1.872, 6.428, 7.34], [3.785, 9.625, 10.217], [7.731, 8.302, 9.269], [2.972, 1.562, 10.064], [5.836, 4.633, 9.529], [1.676, 0.217, 11.804], [3.558, 1.579, 7.71], [3.666, 2.724, 5.251], [5.143, 2.023, 14.46], [5.068, 9.905, 9.189], [6.207, 2.002, 12.15], [4.324, 0.111, 5.636], [2.386, 6.914, 5.856], [5.187, 4.408, 6.308], [7.48, 7.823, 7.742], [8.749, 7.921, 15.343], [4.714, 9.126, 6.18], [2.556, 3.998, 7.164], [7.436, 0.61, 13.926], [6.466, 3.587, 12.182], [5.08, 2.958, 15.751], [0.727, 2.115, 13.304], [6.7, 4.818, 6.685], [1.29, 4.928, 7.576], [7.67, 4.208, 13.039], [7.944, 7.066, 10.19], [6.756, 5.484, 23.602], [1.505, 8.238, 21.842], [3.124, 3.306, 18.211], [1.497, 5.51, 21.65], [10.127, 7.773, 16.265], [10.093, 3.547, 16.126], [8.499, 1.982, 18.035], [5.009, 8.239, 21.83], [5.008, 0.264, 21.645], [6.756, 0.233, 23.598], [6.739, 6.916, 19.759], [3.253, 5.485, 23.596], [10.258, 9.357, 22.139], [8.504, 1.52, 23.234], [3.074, 4.338, 19.976], [8.504, 6.769, 23.232], [1.554, 0.51, 19.395], [6.211, 6.638, 12.529], [3.434, 1.604, 19.245], [5.005, 1.522, 23.228], [5.004, 2.988, 21.839], [5.028, 0.294, 19.544], [6.775, 4.389, 20.036], [10.255, 7.922, 23.666], [8.553, 7.194, 18.167], [8.527, 0.523, 19.499], [6.753, 7.925, 23.654], [5.066, 5.808, 19.546], [5.005, 6.774, 23.223], [8.392, 4.494, 17.997], [6.753, 2.674, 23.663], [5.098, 7.101, 17.907], [1.501, 2.985, 21.839], [10.252, 5.48, 23.602], [8.511, 8.234, 21.841], [10.217, 8.373, 18.366], [10.25, 4.104, 22.132], [10.252, 2.672, 23.659], [6.769, 9.598, 19.931], [10.292, 4.369, 19.882], [8.494, 5.804, 19.575], [3.252, 4.106, 22.132], [10.305, 9.665, 19.983], [3.259, 7.924, 23.653], [3.304, 8.283, 18.146], [10.259, 0.232, 23.611], [10.152, 3.142, 18.2], [10.276, 6.925, 19.886], [3.253, 2.674, 23.659], [3.258, 9.357, 22.128], [8.511, 0.258, 21.654], [5.006, 5.509, 21.646], [8.574, 9.705, 18.042], [1.504, 1.521, 23.231], [3.26, 0.233, 23.596], [4.972, 9.618, 17.939], [1.437, 7.21, 18.055], [6.593, 1.621, 19.632], [6.832, 3.155, 18.371], [6.755, 4.106, 22.133], [8.502, 2.981, 21.839], [1.502, 6.771, 23.23], [10.346, 1.63, 19.632], [3.487, 3.223, 16.099], [8.503, 5.509, 21.65], [1.48, 5.818, 19.576], [3.295, 6.9, 19.672], [3.263, 9.608, 19.959], [1.501, 0.262, 21.65], [1.569, 9.677, 17.952], [6.762, 9.357, 22.128], [6.834, 8.324, 18.109], [3.125, 7.345, 16.104], [9.183, 9.231, 14.453], [1.827, 7.144, 12.082], [5.761, 2.161, 16.969], [1.389, 2.782, 15.26], [4.656, 6.042, 15.71], [8.308, 4.423, 15.239], [0.392, 4.506, 12.604], [8.438, 6.319, 12.137], [1.567, 4.674, 17.786], [7.333, 8.134, 16.114], [1.428, 2.094, 17.67], [5.873, 4.389, 15.48], [1.218, 6.276, 16.042], [4.964, 4.291, 18.195], [9.545, 0.331, 12.315], [5.578, 8.673, 11.979], [1.441, 4.798, 14.354]]}, "notes_on_the_results": {"known_limit": "Where our DFT code holds a lanthanide's 4f shell in the core, it uses pslibrary's PAW files with an added f projector. That projector was set by agreement with VASP, so a repeat in VASP isn't wholly independent. "}, "run_times": ["melt and quench of 2 cells with the learned potential PET-MAD, 64 runs (162 atoms): 2,277 to 5,205 s each on 4 vCPUs (AMD EPYC, Intel Xeon).", "r²SCAN relaxation in our DFT code, 122 runs (162 atoms): 187 to 1,549 s each on 16 vCPUs (AMD EPYC, Intel Xeon).", "HSE06 single point in our DFT code, 3 runs (162 atoms): 560 to 1,473 s each on 16 vCPUs (AMD EPYC, Intel Xeon)."]}